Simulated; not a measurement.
{"formula": "Fe3Rh4Sn", "space_group": "P4/mmm", "property": "magnetocrystalline anisotropy and orbital moments", "method": {"name": "r²SCAN with spin–orbit coupling, in the projected form, by second variation, summed by tetrahedra", "program": "dft", "known_error": "On 20 ferromagnetic metals in our tests, given their measured structures and orders, it had the measured easy direction for 16 and the anisotropy constant within a factor of two for 10, but another order can reverse its sign. r²SCAN has no unique form for spins that can tilt. On 60 random magnets with small cells, in the DFT code but with smearing, older PAW data and coarser k-meshes, the spin–orbit part in its multicollinear form, which we trust less, differed from the projected form's by a median of 21%, and had the other sign for 6. In the projected form, second variation came within 10% of self-consistent runs for 56 of the 58 of those that had both."}, "notes": ["Spin–orbit coupling is added to the collinear state by second variation. In r²SCAN the spin moments within atomic spheres are Fe3 3.34, Fe1 −3.49, Fe2 3.37, Rh 0.21 μB.", "The anisotropy is for 0 K, and includes the dipolar energy. We haven't tested the orbital moments against measurements.", "The remaining notes are on the crystal's structure and ground state.", "r²SCAN puts the magnetic metals Cr, Fe and Co too low in energy beside many of their compounds, so one that has been made can seem unstable, most of all where that element is among its competing phases.", "r²SCAN can give a metal moments that are too large, or that the real one lacks, and can choose the wrong order."], "values": {"anisotropy_constant_MJ_per_m3": -1.23, "anisotropy_energy_meV_per_magnetic_atom": -0.29, "easy_plane_at_right_angles_to": "c", "direction_is_clear_of_the_k_point_error": true, "field_that_turns_it_out_of_the_plane_T": 7.6, "spin_magnetisation_T": 0.4, "orbital_moments_μB": {"spins along c": {"Fe3": 0.055, "Fe1": 0.058, "Fe2": 0.066, "Rh": 0.015}, "spins along b": {"Fe3": 0.056, "Fe1": 0.053, "Fe2": 0.057, "Rh": 0.013}}}, "structure": {"cell": {"a": 4.113, "c": 6.656}, "sites": [["Fe", "1a", 0, 0, 0], ["Fe", "1b", 0, 0, 0.5], ["Fe", "1c", 0.5, 0.5, 0], ["Rh", "4i", 0, 0.5, 0.2381], ["Sn", "1d", 0.5, 0.5, 0.5]], "relaxed_in": "r²SCAN", "starting_structure": "a calculated one from the Alexandria database"}, "ground_state": {"method": "r²SCAN", "program": "dft", "energy_above_hull_meV_per_atom": 34, "magnetic_order": "ferrimagnetic"}, "notes_on_the_results": {"notes": ["In the calculated order, spins are opposed in all of the Fe1–Fe3 pairs at 2.91 Å and in all of the Fe1–Fe2 pairs at 3.33 Å. An element's sites are numbered as they come in the structure. The real crystal's pattern can be another.", "The spins lie in the plane at right angles to c. Along c they cost 0.288 meV per magnetic atom more, so K = −1.23 MJ/m³, to within about 0.01 from the k-points and how they are summed.", "In meV per magnetic atom, the energy along b less that along c is made of −0.295 from spin–orbit coupling in second variation with smearing, −0.003 from removing the smearing and +0.010 from the dipolar fields between the atoms (without a sample's shape). Half the change in each element's spin–orbit energy is Fe +0.004, Rh −0.304, Sn +0.006. That splits what two elements cause together equally between them, and would add up to the first part if second order were exact.", "Orbital moments are means over a site's atoms, projected on orthogonalised (Löwdin) atomic orbitals, in second variation, and positive where parallel to the atom's spin.", "It counts as an easy plane, so no magnetic hardness is given.", "The dipolar part is summed over the spin density of the run without spin–orbit coupling. It leaves out each atom's field on itself, taking an atom to be all the points that lie nearest to it.", "In its projected form, r²SCAN sees the spin density only along the direction that is being tested, so a tilt of the spins away from that direction has no exchange field.", "The finest k-mesh has 2,000 points. The directions' energies are summed on it by tetrahedra, which have no smearing but converge more slowly with the k-mesh. The density, the spin and orbital moments and the elements' shares have a Gaussian smearing of 0.1 eV. The PAW data and the cutoff, of 561 eV, are the defaults of the DFT code.", "The remaining notes are on the crystal's structure and ground state.", "The crystal's relaxation began in space group Pmma with 16 atoms in the primitive cell, and ended within 0.03 Å of the higher symmetry of space group P4/mmm."]}, "run_times": {"this_property": ["r²SCAN single point (16 atoms, 250 k-points, spin-polarised): 52 s on 8 vCPUs (Intel Xeon).", "NumPy and SciPy, dipolar sum over the spin density: 8 s on 8 vCPUs (Intel Xeon).", "r²SCAN single point with force-theorem magnetic anisotropy, continued from the converged state (16 atoms, 250 k-points, 2,000-point k-mesh for the non-self-consistent bands, spin-polarised): 10 min on 8 vCPUs (Intel Xeon).", "Together these used 91 vCPU-minutes."]}}